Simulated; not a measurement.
{"formula": "Hf2AsN", "space_group": "P6_3/mmc", "property": "relaxed structure and formation energy", "method": {"name": "r²SCAN", "program": "dft", "known_error": "On compounds other than oxides and halides in our tests, it missed measured formation enthalpies by 0.06 eV per atom and volumes by 1.6% on average. Its competing phases and elements may have used any of our builds. Put on one zero, their energies agreed within 0.13 meV per atom in nine of ten, but about one magnetic run in fifty ended in another state."}, "notes": ["A learned potential took the relaxation's first steps, and DFT finished it. No distortion of lower symmetry was looked for, except any that an order of spins or orbitals brings, so the crystal may be unstable against one.", "The values with spin–orbit coupling rest on a further run, with no atom moved. All the others leave it out.", "The hull is built from a list of measured and predicted phases of these elements, in the same method. Most of those were relaxed by a learned potential and then loosely by DFT, which in a few left the potential's cell as it was.", "In our tests the cohesive energies of 22 transition metals missed by 0.4 eV per atom on average, and a compound carries its elements' errors in proportion.", "The states at the Fermi level are averaged over about 0.1 eV.", "The formation energy is relative to hcp Hf, black As (not its usual form) and N₂ molecules.", "Our list of phases has no other structure of this formula, so none was compared."], "values": {"formation_energy_eV_per_atom": -1.416, "energy_above_hull_meV_per_atom": 118, "cohesive_energy_eV_per_atom": 6.51, "band_gap_eV": 0.0, "states_at_fermi_level_per_eV_per_atom": 0.14, "unenhanced_sommerfeld_coefficient_mJ_per_K2_per_mol_of_atoms": 0.34, "density_g_per_cm3": 12.15, "volume_Å3_per_atom": 15.24, "magnetic_order": "none", "formation_energy_with_spin_orbit_eV_per_atom": -1.414, "band_gap_with_spin_orbit_eV": 0.0, "states_at_fermi_level_with_spin_orbit_per_eV_per_atom": 0.14, "dimensions_of_bonding": 3, "is_polar": false, "nearest_neighbours_Å": {"Hf–N": 2.3, "Hf–As": 2.7}, "neighbours": {"Hf": "3 N at 2.30 Å, 3 As at 2.70 Å and 10 Hf (3 at 3.08, 6 at 3.41 and 1 at 3.69 Å) [HfN₃As₃ octahedron, angles 78 to 96°]", "As": "6 Hf at 2.70 Å", "N": "6 Hf at 2.30 Å"}, "lowest_mixture_of_other_formulas": [{"formula": "HfAs", "space_group": "P6_3/mmc", "share_of_atoms": 0.5, "formation_energy_eV_per_atom": -1.151, "structure_is_from": "the Materials Project"}, {"formula": "HfN", "space_group": "P6_3/mmc", "share_of_atoms": 0.5, "formation_energy_eV_per_atom": -1.918, "structure_is_from": "OQMD"}], "energy_above_that_mixture_meV_per_atom": 118}, "structure": {"cell": {"a": 3.409, "c": 12.113}, "sites": [["Hf", "4f", "1/3", "2/3", 0.5978], ["As", "2c", "1/3", "2/3", 0.25], ["N", "2a", 0, 0, 0]], "relaxed_in": "r²SCAN", "before_relaxation": {"source": "a calculated one from the Open Quantum Materials Database", "space_group": "P6_3/mmc", "cell": {"a": 3.4, "c": 12.218}, "sites": [["Hf", "4f", "1/3", "2/3", 0.5974], ["As", "2c", "1/3", "2/3", 0.25], ["N", "2a", 0, 0, 0]]}}, "notes_on_the_results": {"notes": ["Through its 3 As and 3 N, Hf shares a face with 1 Hf, edges with 9 Hf, and corners with 9 Hf (Hf–N/As–Hf 137 to 180°).", "The HfN in the mixture lies 39 meV per atom below a measured form, which is in space group Fm-3m (COD 1539063).", "No lower state came from starting with parallel spins.", "Its electrons could fill whole bands, but these overlap the next by at least 0.88 eV."]}, "run_times": {"relaxation_and_ground_state": ["The learned potential PET-MAD, first guess at the structure, which DFT may not use (8 atoms): 9 s on 4 vCPUs (Intel Xeon).", "r²SCAN single point, 5 runs (8 atoms): from 10 s (300 k-points, light settings) to 25 s (900 k-points) on 4 vCPUs (Intel Xeon), summing to 81 s.", "r²SCAN relaxation (8 atoms, 363 k-points, 6 steps): 26 s on 4 vCPUs (Intel Xeon).", "r²SCAN relaxation (8 atoms, 900 k-points, 4 steps): 5 s on 16 vCPUs (AMD EPYC).", "r²SCAN single point with band energies (8 atoms, 576 k-points, bands at 180 k-points): 34 s on 4 vCPUs (Intel Xeon).", "r²SCAN single point with density of states (8 atoms, 243 k-points, 1,944-point k-mesh for the density of states): 17 s on 4 vCPUs (Intel Xeon).", "r²SCAN+SOC single point with density of states (8 atoms, 243 k-points, 1,944-point k-mesh for the density of states): 36 s on 16 vCPUs (Intel Xeon).", "Together these used 22 vCPU-minutes."]}}